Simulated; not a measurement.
{"formula": "Sr2BiGaSe5", "space_group": "Cmc2_1", "property": "electric field gradients and quadrupole couplings", "method": {"name": "r²SCAN+rVV10", "program": "dft", "known_error": "In our tests on 74 crystals, 83 quadrupole couplings of various elements lay typically 10% from the measured ones, and within 25% four times in five, though small ones can be far off."}, "notes": ["The gradients are for atoms at rest. Vzz is the tensor's principal value of largest size. A coupling is the size of eQVzz/h, for the isotope's tabulated quadrupole moment Q (Stone, IAEA, INDC(NDS)-0833, 2021, and for Bi arXiv:2503.19488). A site's number counts its element's sites in the structure's order. The gradients are calculated with harder PAW data than usual, which can change the gradients at elements other than Bi by about a tenth.", "Spin–orbit coupling is left out, which can move the gradients at and beside Bi. In our tests it moved some heavy elements' by next to nothing, and Bi's in Bi₂Se₃ by over half."], "caution": "Some of these results are doubtful; see the notes after them.", "values": {"sites": {"Sr1": {"Vzz_1e21_V_per_m2": -2.11, "asymmetry": 0.66, "isotope": "87Sr", "quadrupole_coupling_size_MHz": 15.6, "highest_NQR_line_MHz": 2.5}, "Sr2": {"Vzz_1e21_V_per_m2": -3.37, "asymmetry": 1.0, "isotope": "87Sr", "quadrupole_coupling_size_MHz": 24.8, "highest_NQR_line_MHz": 3.79}, "Bi": {"Vzz_1e21_V_per_m2": -14.7, "asymmetry": 0.23, "Vzz_axis": "towards a neighbouring Se", "isotope": "209Bi", "quadrupole_coupling_size_MHz": 150, "highest_NQR_line_MHz": 24.8}, "Ga": {"Vzz_1e21_V_per_m2": -3.8, "asymmetry": 0.26, "isotope": "69Ga", "quadrupole_coupling_size_MHz": 15.7, "highest_NQR_line_MHz": 7.93}, "Se1": {"Vzz_1e21_V_per_m2": 21.7, "asymmetry": 0.64}, "Se2": {"Vzz_1e21_V_per_m2": -18.8, "asymmetry": 0.1}, "Se3": {"Vzz_1e21_V_per_m2": 10.2, "asymmetry": 0.49}, "Se4": {"Vzz_1e21_V_per_m2": 21.4, "asymmetry": 0.26}, "Se5": {"Vzz_1e21_V_per_m2": 21.8, "asymmetry": 0.13}}}, "structure": {"cell": {"a": 4.112, "b": 18.497, "c": 12.893}, "sites": [["Sr", "4a", 0, 0.1138, 0], ["Sr", "4a", 0, 0.1237, 0.3557], ["Bi", "4a", 0, 0.2059, 0.6526], ["Ga", "4a", 0, 0.4455, 0.2597], ["Se", "4a", 0, 0.0331, 0.6555], ["Se", "4a", 0, 0.2874, 0.9982], ["Se", "4a", 0, 0.3199, 0.319], ["Se", "4a", 0, 0.3537, 0.6763], ["Se", "4a", 0, 0.4941, 0.9209]], "relaxed_in": "r²SCAN+rVV10", "starting_structure": "a calculated one from the Alexandria database"}, "ground_state": {"method": "r²SCAN+rVV10", "program": "dft", "energy_above_hull_meV_per_atom": 1, "magnetic_order": "none"}, "notes_on_the_results": {"notes": ["By Löwdin's projections, Bi's p orbital along the axis of Vzz holds 0.77 electrons, and the two across it 0.74 each on average. These counts move charge from anions to cations, so they compare only between sites with like neighbours, and to about 0.03 electron. In our tests an imbalance of under 0.2 electron followed the gradient poorly.", "Where the asymmetry is near 1, Vzz's sign and axis say little.", "The remaining notes are on the crystal's structure and ground state.", "Spin–orbit coupling narrows the gap in r²SCAN+rVV10 little, if at all. In our tests on such compounds of Pb, Bi or Po, that gap was typically 20 to 30% narrower than HSE06's, which may itself be too wide."]}, "run_times": {"this_property": ["r²SCAN+rVV10 single point with electric field gradients (18 atoms, 80 k-points, 800 eV cutoff): 77 s on 16 vCPUs (AMD EPYC).", "r²SCAN+rVV10 single point (18 atoms, 80 k-points): 30 s on 16 vCPUs (AMD EPYC).", "Together these used 29 vCPU-minutes."]}}